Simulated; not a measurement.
{"formula": "K2AgBi", "space_group": "Cmcm", "property": "surface energy and band edges", "of": {"face": "(1 1 1)", "terminations": ["Ag, with K at 0.34 Å beneath it as cut", "K, with K at 0.89 Å and Bi at 1.83 Å beneath it as cut"]}, "method": {"name": "r²SCAN+rVV10 on a slab", "program": "dft"}, "notes": ["The slab's two sides differ, so its energy and stress are their means, and any pair of numbers is in the order of the terminations.", "The slab is bare and stoichiometric. A learned potential (PET-OMat) chose its cut.", "The values leave out spin–orbit coupling.", "The remaining notes are on the crystal's structure and ground state.", "The gap in r²SCAN+rVV10 is typically 20 to 30% too narrow, by our tests.", "With spin–orbit coupling a gap in r²SCAN+rVV10 is usually too narrow, so it needn't be nearer the real one than the gap without."], "caution": "Some of these results are doubtful; see the notes after them.", "structure": {"cell": {"a": 10.543, "b": 8.387, "c": 6.286}, "sites": [["K", "8g", 0.1732, 0.3486, 0.25], ["Ag", "4a", 0, 0, 0], ["Bi", "4c", 0, 0.7271, 0.25]], "relaxed_in": "r²SCAN+rVV10", "starting_structure": "a measured one from the Crystallography Open Database", "slab": {"atoms": 40, "thickness_A": 22.7, "surface_cell": {"a": 6.74, "b": 9.21, "gamma": 80.5}}}, "values": {"mean_surface_energy_J_per_m2": null, "ionisation_energy_eV": null, "electron_affinity_eV": null}, "ground_state": {"method": "r²SCAN+rVV10", "program": "dft", "energy_above_hull_meV_per_atom": 0, "magnetic_order": "none"}, "notes_on_the_results": {"notes": ["As cut, the slab has an electric field inside, from a polar cut or from charge that passes between its sides, and it wasn't relaxed. Another termination of this face needn't have one. Such a field tilts a slab's levels, and makes its energy depend on its thickness. So its figures are unreliable, and none is given as a value.", "The cut breaks 9.8 K–Bi (3.66 to 3.69 Å) and 1.6 Ag–Bi (2.78 Å) bonds per nm², besides 13.1 K–K (3.65 to 4.50 Å), 9.8 K–Ag (3.79 to 3.99 Å) and 1.6 Ag–Ag (3.14 Å) contacts, for the two new faces together.", "The remaining notes are on the crystal's structure and ground state.", "The crystal's relaxation began in space group C222_1 with 8 atoms in the primitive cell, and ended within 0.03 Å of the higher symmetry of space group Cmcm."], "on_the_method": {"known_error": "None applies, since it gives no value."}}, "run_times": {"this_property": ["The learned potential PET-OMat, first guess at the structure, which DFT may not use (8 atoms): 12 s on 4 vCPUs (AMD EPYC).", "The learned potential PET-OMat, screening and relaxations of candidate slabs, 3 runs (at most 128 atoms): from 38 s (1 face) to 4.6 min (13 faces) on 16 vCPUs (AMD EPYC), summing to 6.5 min.", "r²SCAN+rVV10 relaxation in a fixed cell, 7 runs (cell with vacuum): from 12 s (16 atoms, 9 k-points, 4 steps) to 1.7 min (48 atoms, 4 k-points, 14 steps) on 16 vCPUs (AMD EPYC), summing to 3.7 min.", "r²SCAN+rVV10 single point, 10 runs: from 12 s (16 atoms, 25 k-points, cell with vacuum) to 2.6 min (40 atoms, 54 k-points, cell with vacuum) on 16 vCPUs (AMD EPYC), summing to 6.2 min.", "r²SCAN+rVV10 single point, 8 runs: from 10 s (8 atoms, 48 k-points) to 30 s (16 atoms, 12 k-points, cell with vacuum) on 4 vCPUs (AMD EPYC), summing to 2.5 min.", "r²SCAN+rVV10 single point with band energies, 3 runs (bands at 16 k-points, cell with vacuum): from 22 s (24 atoms, 12 k-points) to 55 s (32 atoms, 20 k-points) on 16 vCPUs (AMD EPYC), summing to 1.9 min.", "r²SCAN+rVV10 single point with band energies, 2 runs (8 atoms, bands at 1 k-point): 10 s (36 k-points) and 12 s (75 k-points) on 4 vCPUs (AMD EPYC).", "HSE06 single point with band energies (8 atoms, 75 k-points, bands at 2 k-points): 22 s on 16 vCPUs (AMD EPYC).", "HSE06 single point, 3 runs (cell with vacuum): from 23 s (16 atoms, 4 k-points) to 54 s (24 atoms, 6 k-points) on 16 vCPUs (AMD EPYC), summing to 1.9 min.", "Together these used 5.7 vCPU-hours.", "These runs were for 5 cuts of its faces together."]}}